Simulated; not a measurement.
{"formula": "Pt5Al", "space_group": "Cmmm", "property": "electric field gradients and quadrupole couplings", "method": {"name": "r²SCAN", "program": "dft", "known_error": "These runs use's own PAW data, which differ from the ground state's."}, "notes": ["The gradients are for atoms at rest. Vzz is the tensor's principal value of largest size. A coupling is the size of eQVzz/h, for the isotope's tabulated quadrupole moment Q (Stone, IAEA, INDC(NDS)-0833, 2021). A site's number counts its element's sites in the structure's order.", "Spin–orbit coupling is left out, which can move the gradients at and beside Pt. In our tests it moved some heavy elements' by next to nothing, and Bi's in Bi₂Se₃ by over half."], "caution": "Some of these results are doubtful; see the notes after them.", "structure": {"cell": {"a": 3.896, "b": 11.71, "c": 3.927}, "sites": [["Pt", "2a", 0, 0, 0], ["Pt", "4i", 0, 0.3341, 0], ["Pt", "4j", 0, 0.1582, 0.5], ["Al", "2c", 0.5, 0, 0.5]], "relaxed_in": "r²SCAN", "starting_structure": "a calculated one from the Alexandria database"}, "values": {"sites": {"Pt1": {"Vzz_1e21_V_per_m2": -9.29, "asymmetry": 0.07, "Vzz_axis": "along b"}, "Pt2": {"Vzz_1e21_V_per_m2": -6.2, "asymmetry": 0.43, "Vzz_axis": "along a"}, "Pt3": {"Vzz_1e21_V_per_m2": 4.42, "asymmetry": 0.56, "Vzz_axis": "along b"}, "Al": {"Vzz_1e21_V_per_m2": 0.65, "asymmetry": 0.51, "isotope": "27Al", "quadrupole_coupling_size_MHz": 2.32, "highest_NQR_line_MHz": 0.664}}}, "ground_state": {"method": "r²SCAN", "program": "dft", "energy_above_hull_meV_per_atom": 6, "magnetic_order": "none"}, "notes_on_the_results": {"notes": ["At Pt3, a coarser mesh of k-points changes the gradient by 8%.", "By Löwdin's projections in the DFT code, Pt1's d orbitals hold 8.95 electrons, and dxy + dx²−y² − (dxz + dyz)/2 − dz² is +0.06, with z along the axis of Vzz; Pt2's d orbitals hold 8.99 electrons, and dxy + dx²−y² − (dxz + dyz)/2 − dz² is +0.05, with z along the axis of Vzz; Pt3's d orbitals hold 8.98 electrons, and dxy + dx²−y² − (dxz + dyz)/2 − dz² is −0.03, with z along the axis of Vzz. These counts move charge from anions to cations, so they compare only between sites with like neighbours, and to about 0.03 electron. A positive imbalance makes Vzz more positive, but uneven p orbitals, which aren't counted, often outweigh it.", "The gradient at Pt1, Pt2 and Pt3 is what is left of large parts that cancel.", "At Al, a coarser mesh of k-points may change the gradient by up to a quarter, or by 0.04 × 10²¹ V/m² where it is small.", "We haven't compared a gradient at Pt1, Pt2 and Pt3 with measurement, so the known error doesn't cover it."]}, "run_times": {"this_property": ["r²SCAN single point with electric field gradients (6 atoms, 4,200 k-points): 2.0 min on 4 vCPUs (Intel Xeon).", "r²SCAN single point with electric field gradients on a coarser k-mesh as a check (6 atoms, 2,112 k-points): 44 s on 4 vCPUs (Intel Xeon).", "r²SCAN single point (6 atoms, 972 k-points): 21 s on 4 vCPUs (AMD EPYC).", "Together these used 12 vCPU-minutes."]}}